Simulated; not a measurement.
{"formula": "C15H14BrNO3", "space_group": "P-1", "property": "electric field gradients and quadrupole couplings", "method": {"name": "r²SCAN+rVV10", "program": "dft", "known_error": "In our tests on 74 crystals, 83 quadrupole couplings of various elements lay typically 10% from the measured ones, and within 25% four times in five, though small ones can be far off."}, "notes": ["The gradients are for atoms at rest. Vzz is the tensor's principal value of largest size. A coupling is the size of eQVzz/h, for the isotope's tabulated quadrupole moment Q (Stone, IAEA, INDC(NDS)-0833, 2021). A site's number counts its element's sites in the structure's order.", "Our tests had no ²H, and no ¹⁴N in a molecule. Where water or a CH₃, NH₃ or NH₄ group turns, a measured coupling is an average, and can be far smaller.", "The remaining notes are on the crystal's structure and ground state.", "In a crystal of molecules, the gap in r²SCAN+rVV10 was typically 35 to 45% narrower than by G₀W₀ in our tests."], "caution": "Some of these results are doubtful; see the notes after them.", "structure": {"cell": {"a": 7.815, "b": 8.9, "c": 9.26, "alpha": 89.13, "beta": 83.31, "gamma": 85.05}, "sites": [["C", "2i", 0.0077, 0.2323, 0.1716], ["C", "2i", 0.0683, 0.0738, 0.1671], ["C", "2i", 0.1504, 0.0181, 0.2997], ["C", "2i", 0.163, 0.1098, 0.4149], ["C", "2i", 0.2179, 0.8666, 0.3064], ["C", "2i", 0.2419, 0.0569, 0.5375], ["C", "2i", 0.2518, 0.1579, 0.6518], ["C", "2i", 0.2601, 0.5547, 0.4847], ["C", "2i", 0.2874, 0.3515, 0.8737], ["C", "2i", 0.298, 0.8085, 0.4233], ["C", "2i", 0.3116, 0.9034, 0.5433], ["C", "2i", 0.3311, 0.1084, 0.7707], ["C", "2i", 0.3928, 0.857, 0.67], ["C", "2i", 0.4003, 0.9574, 0.7807], ["C", "2i", 0.4602, 0.3341, 0.1995], ["H", "2i", 0.0419, 0.991, 0.8463], ["H", "2i", 0.1115, 0.227, 0.4129], ["H", "2i", 0.1608, 0.0554, 0.0692], ["H", "2i", 0.1531, 0.5415, 0.4203], ["H", "2i", 0.1484, 0.3638, 0.8689], ["H", "2i", 0.1966, 0.2726, 0.6425], ["H", "2i", 0.2101, 0.5886, 0.5953], ["H", "2i", 0.3159, 0.4064, 0.9711], ["H", "2i", 0.3418, 0.4494, 0.4869], ["H", "2i", 0.3543, 0.4021, 0.7774], ["H", "2i", 0.3528, 0.2668, 0.1856], ["H", "2i", 0.4121, 0.4514, 0.2178], ["H", "2i", 0.4458, 0.6759, 0.8977], ["H", "2i", 0.4615, 0.9241, 0.8765], ["O", "2i", 0.3489, 0.196, 0.8858], ["O", "2i", 0.3695, 0.6635, 0.4166], ["O", "2i", 0.461, 0.7129, 0.6746], ["N", "2i", 0.0391, 0.6411, 0.8264], ["Br", "2i", 0.199, 0.7366, 0.1493]], "relaxed_in": "r²SCAN+rVV10", "starting_structure": "a measured one from the Crystallography Open Database"}, "values": {"sites": {"C1": {"Vzz_1e21_V_per_m2": -3.78, "asymmetry": 0.03}, "C2": {"Vzz_1e21_V_per_m2": 1.9, "asymmetry": 0.38}, "C3": {"Vzz_1e21_V_per_m2": -1.9, "asymmetry": 0.92}, "C4": {"Vzz_1e21_V_per_m2": 1.96, "asymmetry": 0.2}, "C5": {"Vzz_1e21_V_per_m2": 3.4, "asymmetry": 0.57}, "C6": {"Vzz_1e21_V_per_m2": 2.85, "asymmetry": 0.21}, "C7": {"Vzz_1e21_V_per_m2": 0.97, "asymmetry": 0.28}, "C8": {"Vzz_1e21_V_per_m2": 4.86, "asymmetry": 0.13}, "C9": {"Vzz_1e21_V_per_m2": 4.76, "asymmetry": 0.06}, "C10": {"Vzz_1e21_V_per_m2": -2.54, "asymmetry": 0.46}, "C11": {"Vzz_1e21_V_per_m2": 1.19, "asymmetry": 0.52}, "C12": {"Vzz_1e21_V_per_m2": -3.54, "asymmetry": 0.05}, "C13": {"Vzz_1e21_V_per_m2": -3.14, "asymmetry": 0.1}, "C14": {"Vzz_1e21_V_per_m2": 1.04, "asymmetry": 0.23}, "C15": {"Vzz_1e21_V_per_m2": 4.52, "asymmetry": 0.12}, "H1": {"Vzz_1e21_V_per_m2": 2.64, "asymmetry": 0.04, "isotope": "2H", "quadrupole_coupling_size_MHz": 0.183, "highest_NQR_line_MHz": 0.139}, "H2": {"Vzz_1e21_V_per_m2": 2.84, "asymmetry": 0.1, "isotope": "2H", "quadrupole_coupling_size_MHz": 0.196, "highest_NQR_line_MHz": 0.152}, "H3": {"Vzz_1e21_V_per_m2": 2.63, "asymmetry": 0.04, "isotope": "2H", "quadrupole_coupling_size_MHz": 0.181, "highest_NQR_line_MHz": 0.138}, "H4": {"Vzz_1e21_V_per_m2": 2.66, "asymmetry": 0.09, "isotope": "2H", "quadrupole_coupling_size_MHz": 0.184, "highest_NQR_line_MHz": 0.142}, "H5": {"Vzz_1e21_V_per_m2": 2.71, "asymmetry": 0.07, "isotope": "2H", "quadrupole_coupling_size_MHz": 0.187, "highest_NQR_line_MHz": 0.144}, "H6": {"Vzz_1e21_V_per_m2": 2.96, "asymmetry": 0.11, "isotope": "2H", "quadrupole_coupling_size_MHz": 0.204, "highest_NQR_line_MHz": 0.159}, "H7": {"Vzz_1e21_V_per_m2": 2.66, "asymmetry": 0.1, "isotope": "2H", "quadrupole_coupling_size_MHz": 0.184, "highest_NQR_line_MHz": 0.142}, "H8": {"Vzz_1e21_V_per_m2": 2.84, "asymmetry": 0.1, "isotope": "2H", "quadrupole_coupling_size_MHz": 0.197, "highest_NQR_line_MHz": 0.152}, "H9": {"Vzz_1e21_V_per_m2": 2.67, "asymmetry": 0.1, "isotope": "2H", "quadrupole_coupling_size_MHz": 0.184, "highest_NQR_line_MHz": 0.143}, "H10": {"Vzz_1e21_V_per_m2": 2.68, "asymmetry": 0.07, "isotope": "2H", "quadrupole_coupling_size_MHz": 0.186, "highest_NQR_line_MHz": 0.142}, "H11": {"Vzz_1e21_V_per_m2": 2.73, "asymmetry": 0.08, "isotope": "2H", "quadrupole_coupling_size_MHz": 0.188, "highest_NQR_line_MHz": 0.145}, "H12": {"Vzz_1e21_V_per_m2": 2.72, "asymmetry": 0.09, "isotope": "2H", "quadrupole_coupling_size_MHz": 0.188, "highest_NQR_line_MHz": 0.145}, "H13": {"Vzz_1e21_V_per_m2": 2.67, "asymmetry": 0.08, "isotope": "2H", "quadrupole_coupling_size_MHz": 0.184, "highest_NQR_line_MHz": 0.142}, "H14": {"Vzz_1e21_V_per_m2": 2.89, "asymmetry": 0.11, "isotope": "2H", "quadrupole_coupling_size_MHz": 0.2, "highest_NQR_line_MHz": 0.155}, "O1": {"Vzz_1e21_V_per_m2": 16.8, "asymmetry": 0.73, "isotope": "17O", "quadrupole_coupling_size_MHz": 10.4, "highest_NQR_line_MHz": 2.87}, "O2": {"Vzz_1e21_V_per_m2": -20.8, "asymmetry": 0.81, "isotope": "17O", "quadrupole_coupling_size_MHz": 12.9, "highest_NQR_line_MHz": 3.51}, "O3": {"Vzz_1e21_V_per_m2": 17.5, "asymmetry": 0.58, "isotope": "17O", "quadrupole_coupling_size_MHz": 10.8, "highest_NQR_line_MHz": 3.07}, "N": {"Vzz_1e21_V_per_m2": -8.23, "asymmetry": 0.06, "isotope": "14N", "quadrupole_coupling_size_MHz": 4.07, "highest_NQR_line_MHz": 3.12}, "Br": {"Vzz_1e21_V_per_m2": 75.0, "asymmetry": 0.1, "Vzz_axis": "towards a neighbouring C", "isotope": "79Br", "quadrupole_coupling_size_MHz": 560, "highest_NQR_line_MHz": 280}}}, "ground_state": {"method": "r²SCAN+rVV10", "program": "dft", "energy_above_hull_meV_per_atom": 293, "magnetic_order": "none"}, "notes_on_the_results": {"notes": ["By Löwdin's projections, Br's p orbital along the axis of Vzz holds 1.20 electrons, and the two across it 1.94 each on average. These counts move charge from anions to cations, so they compare only between sites with like neighbours, and to about 0.03 electron. In our tests such counts followed large changes of a gradient, but not always those of about 10%.", "Where the asymmetry is near 1, Vzz's sign and axis say little."]}, "run_times": {"this_property": ["r²SCAN+rVV10 single point with electric field gradients (68 atoms, 72 k-points): 28 s on 16 vCPUs (AMD EPYC).", "r²SCAN+rVV10 single point (68 atoms, 72 k-points): 66 s on 16 vCPUs (Intel Xeon).", "Together these used 25 vCPU-minutes."]}}